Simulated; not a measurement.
{"formula": "C14H13NO4", "space_group": "Pc", "property": "electric field gradients and quadrupole couplings", "method": {"name": "r²SCAN+rVV10", "program": "dft", "known_error": "In our tests on 74 crystals, 83 quadrupole couplings of various elements lay typically 10% from the measured ones, and within 25% four times in five, though small ones can be far off."}, "notes": ["The gradients are for atoms at rest. Vzz is the tensor's principal value of largest size. A coupling is the size of eQVzz/h, for the isotope's tabulated quadrupole moment Q (Stone, IAEA, INDC(NDS)-0833, 2021). A site's number counts its element's sites in the structure's order.", "Our tests had no ²H, and no ¹⁴N in a molecule. Where water or a CH₃, NH₃ or NH₄ group turns, a measured coupling is an average, and can be far smaller.", "The remaining notes are on the crystal's structure and ground state.", "In a crystal of molecules, the gap in r²SCAN+rVV10 was typically 35 to 45% narrower than by G₀W₀ in our tests."], "caution": "Some of these results are doubtful; see the notes after them.", "values": {"sites": {"C1": {"Vzz_1e21_V_per_m2": 2.42, "asymmetry": 0.6}, "C2": {"Vzz_1e21_V_per_m2": 3.4, "asymmetry": 0.06}, "C3": {"Vzz_1e21_V_per_m2": -3.61, "asymmetry": 0.16}, "C4": {"Vzz_1e21_V_per_m2": 2.44, "asymmetry": 0.62}, "C5": {"Vzz_1e21_V_per_m2": 1.51, "asymmetry": 0.79}, "C6": {"Vzz_1e21_V_per_m2": 3.45, "asymmetry": 0.03}, "C7": {"Vzz_1e21_V_per_m2": -3.32, "asymmetry": 0.86}, "C8": {"Vzz_1e21_V_per_m2": 3.35, "asymmetry": 0.88}, "C9": {"Vzz_1e21_V_per_m2": 3.58, "asymmetry": 0.16}, "C10": {"Vzz_1e21_V_per_m2": 4.91, "asymmetry": 0.14}, "C11": {"Vzz_1e21_V_per_m2": 0.74, "asymmetry": 0.45}, "C12": {"Vzz_1e21_V_per_m2": 1.41, "asymmetry": 0.31}, "C13": {"Vzz_1e21_V_per_m2": 3.33, "asymmetry": 0.12}, "C14": {"Vzz_1e21_V_per_m2": 3.3, "asymmetry": 0.85}, "H1": {"Vzz_1e21_V_per_m2": 2.87, "asymmetry": 0.04, "isotope": "2H", "quadrupole_coupling_size_MHz": 0.198, "highest_NQR_line_MHz": 0.151}, "H2": {"Vzz_1e21_V_per_m2": 2.88, "asymmetry": 0.1, "isotope": "2H", "quadrupole_coupling_size_MHz": 0.199, "highest_NQR_line_MHz": 0.154}, "H3": {"Vzz_1e21_V_per_m2": 2.73, "asymmetry": 0.07, "isotope": "2H", "quadrupole_coupling_size_MHz": 0.189, "highest_NQR_line_MHz": 0.145}, "H4": {"Vzz_1e21_V_per_m2": 2.8, "asymmetry": 0.04, "isotope": "2H", "quadrupole_coupling_size_MHz": 0.193, "highest_NQR_line_MHz": 0.147}, "H5": {"Vzz_1e21_V_per_m2": 2.75, "asymmetry": 0.08, "isotope": "2H", "quadrupole_coupling_size_MHz": 0.19, "highest_NQR_line_MHz": 0.146}, "H6": {"Vzz_1e21_V_per_m2": 2.8, "asymmetry": 0.02, "isotope": "2H", "quadrupole_coupling_size_MHz": 0.193, "highest_NQR_line_MHz": 0.146}, "H7": {"Vzz_1e21_V_per_m2": 2.82, "asymmetry": 0.01, "isotope": "2H", "quadrupole_coupling_size_MHz": 0.195, "highest_NQR_line_MHz": 0.147}, "H8": {"Vzz_1e21_V_per_m2": 2.77, "asymmetry": 0.05, "isotope": "2H", "quadrupole_coupling_size_MHz": 0.191, "highest_NQR_line_MHz": 0.146}, "H9": {"Vzz_1e21_V_per_m2": 2.71, "asymmetry": 0.02, "isotope": "2H", "quadrupole_coupling_size_MHz": 0.187, "highest_NQR_line_MHz": 0.142}, "H10": {"Vzz_1e21_V_per_m2": 2.77, "asymmetry": 0.06, "isotope": "2H", "quadrupole_coupling_size_MHz": 0.191, "highest_NQR_line_MHz": 0.147}, "H11": {"Vzz_1e21_V_per_m2": 2.81, "asymmetry": 0.04, "isotope": "2H", "quadrupole_coupling_size_MHz": 0.194, "highest_NQR_line_MHz": 0.148}, "H12": {"Vzz_1e21_V_per_m2": 2.66, "asymmetry": 0.04, "isotope": "2H", "quadrupole_coupling_size_MHz": 0.184, "highest_NQR_line_MHz": 0.14}, "H13": {"Vzz_1e21_V_per_m2": 2.84, "asymmetry": 0.05, "isotope": "2H", "quadrupole_coupling_size_MHz": 0.196, "highest_NQR_line_MHz": 0.15}, "O1": {"Vzz_1e21_V_per_m2": -14.4, "asymmetry": 0.1, "isotope": "17O", "quadrupole_coupling_size_MHz": 8.92, "highest_NQR_line_MHz": 2.67}, "O2": {"Vzz_1e21_V_per_m2": 15.3, "asymmetry": 0.36, "isotope": "17O", "quadrupole_coupling_size_MHz": 9.45, "highest_NQR_line_MHz": 2.77}, "O3": {"Vzz_1e21_V_per_m2": -15.8, "asymmetry": 0.11, "isotope": "17O", "quadrupole_coupling_size_MHz": 9.79, "highest_NQR_line_MHz": 2.93}, "O4": {"Vzz_1e21_V_per_m2": -16.0, "asymmetry": 0.11, "isotope": "17O", "quadrupole_coupling_size_MHz": 9.89, "highest_NQR_line_MHz": 2.96}, "N": {"Vzz_1e21_V_per_m2": -6.92, "asymmetry": 0.15, "Vzz_axis": "at 89° to its shortest bond (to C)", "isotope": "14N", "quadrupole_coupling_size_MHz": 3.42, "highest_NQR_line_MHz": 2.69}}}, "structure": {"cell": {"a": 6.369, "b": 12.889, "c": 7.19, "beta": 100.13}, "sites": [["C", "2a", 0, 0.0214, 0], ["C", "2a", 0.0277, 0.1622, 0.5077], ["C", "2a", 0.066, 0.3051, 0.0314], ["C", "2a", 0.2119, 0.0289, 0.0886], ["C", "2a", 0.2269, 0.3577, 0.9769], ["C", "2a", 0.2395, 0.1542, 0.5984], ["C", "2a", 0.2452, 0.4707, 0.9793], ["C", "2a", 0.2699, 0.1395, 0.1144], ["C", "2a", 0.3359, 0.0577, 0.6398], ["C", "2a", 0.48, 0.3933, 0.4184], ["C", "2a", 0.6317, 0.3611, 0.5942], ["C", "2a", 0.8779, 0.3505, 0.0997], ["C", "2a", 0.9033, 0.0739, 0.4568], ["C", "2a", 0.9147, 0.1276, 0.964], ["H", "2a", 0.3309, 0.2241, 0.6369], ["H", "2a", 0.3576, 0.3156, 0.9343], ["H", "2a", 0.3315, 0.3495, 0.3993], ["H", "2a", 0.5003, 0.0524, 0.7105], ["H", "2a", 0.5506, 0.3848, 0.292], ["H", "2a", 0.5616, 0.376, 0.7194], ["H", "2a", 0.6643, 0.2781, 0.589], ["H", "2a", 0.7385, 0.0808, 0.3865], ["H", "2a", 0.7828, 0.4029, 0.6078], ["H", "2a", 0.7643, 0.2907, 0.1216], ["H", "2a", 0.7982, 0.408, 0.0009], ["H", "2a", 0.9326, 0.3916, 0.2329], ["H", "2a", 0.9596, 0.2387, 0.4775], ["O", "2a", 0.1182, 0.4671, 0.5224], ["O", "2a", 0.4308, 0.4975, 0.9265], ["O", "2a", 0.4375, 0.177, 0.1891], ["O", "2a", 0.7398, 0.1548, 0.8851], ["N", "2a", 0.0832, 0.1956, 0.0365]], "relaxed_in": "r²SCAN+rVV10", "starting_structure": "a measured one from the Crystallography Open Database"}, "ground_state": {"method": "r²SCAN+rVV10", "program": "dft", "energy_above_hull_meV_per_atom": 203, "magnetic_order": "none"}, "notes_on_the_results": {"notes": ["By Löwdin's projections, N's p orbital along the axis of Vzz holds 1.54 electrons, and the two across it 1.20 each on average. These counts move charge from anions to cations, so they compare only between sites with like neighbours, and to about 0.03 electron. In our tests such counts followed large changes of a gradient, but not always those of about 10%.", "Where the asymmetry is near 1, Vzz's sign and axis say little."]}, "run_times": {"this_property": ["r²SCAN+rVV10 single point with electric field gradients (64 atoms, 72 k-points): 36 s on 16 vCPUs (AMD EPYC).", "r²SCAN+rVV10 single point (64 atoms, 72 k-points): 51 s on 16 vCPUs (AMD EPYC).", "Together these used 23 vCPU-minutes."]}}